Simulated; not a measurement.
{"formula": "La2YSnO", "space_group": "P4/mmm", "property": "orbital make-up of the electronic states", "method": {"name": "r²SCAN, with Löwdin's projections of the states", "program": "our DFT code", "known_error": "In our tests on 61 crystals, our DFT code and VASP agreed within 0.05 eV on a centre and 1 point on a share nine times in ten, but another choice of orbitals often changes a share by 10 to 60% of itself, and typically moves a centre by 0.1 eV, or by 0.3 for an early metal's d and 0.7 for a metal's p."}, "notes": ["Our DFT code projects the states on free atoms' orbitals, made orthogonal by Löwdin's method, and our own script averages over energy, so counts and shares are approximate.", "A shell's centre is the mean energy of the middle 80% of its filled states, over all its element's atoms, and its marks are the means around their 10% and 90% points. Its count includes its share of the bonds, so a formally empty shell has one too.", "What a shell has below the lowest energy that is counted, as in the 2s bands of N, O and F, is left out, so its count can be short.", "Energies are from the Fermi level, and states are counted down to −12 eV, or −17 for Sn 5s. A shell may have gaps between its marks, so its centre is a mean and needn't be a level. Weight in a distant band can pull a mark far out, and the centre too.", "Densities of states are of both spins, and are converged to about 5%, except beside narrow peaks and in dips. Those at the Fermi level are averaged over about 0.1 eV, so beside a steep edge they take in its tail.", "The rest of the states lies in shells that aren't named, such as most elements' outer s, or in no orbital, as between the atoms. Most metals' empty p shells aren't projected on, so their neighbours' counts and shares take in part of that weight.", "The d shells of La and Y are wide enough to take in part of the neighbours' states, so their weight in the filled states and at the Fermi level can be too high.", "The f shell of La is empty in the free atom, so its count is mixed in from other states, and its weight in the filled states and at the Fermi level depends much on the projection.", "These states are calculated without spin–orbit coupling, which would split Sn 5p."], "structure": {"cell": {"a": 5.129, "c": 4.7}, "sites": [["La", "2e", 0, 0.5, 0.5], ["Y", "1a", 0, 0, 0], ["Sn", "1c", 0.5, 0.5, 0], ["O", "1b", 0, 0, 0.5]], "relaxed_in": "r²SCAN", "starting_structure": "a calculated one from the Alexandria database"}, "values": {"filled_shells": {"La 5d": {"electrons_per_atom": 2.2, "centre_eV": -2.06, "lower_mark_eV": -6.5, "upper_mark_eV": -0.2}, "La 4f": {"electrons_per_atom": 0.2, "centre_eV": -1.96, "lower_mark_eV": -5.8, "upper_mark_eV": -0.1}, "Y 4d": {"electrons_per_atom": 1.7, "centre_eV": -2.1, "lower_mark_eV": -6.5, "upper_mark_eV": -0.2}, "Sn 5s": {"electrons_per_atom": 1.3, "centre_eV": -7.41, "lower_mark_eV": -7.7, "upper_mark_eV": -6.7}, "Sn 5p": {"electrons_per_atom": 2.9, "centre_eV": -2.23, "lower_mark_eV": -3.1, "upper_mark_eV": -1.3}, "O 2p": {"electrons_per_atom": 4.7, "centre_eV": -5.74, "lower_mark_eV": -6.5, "upper_mark_eV": -5.0}}, "states_at_the_fermi_level_per_eV_per_atom": 0.75, "mean_states_per_eV_per_atom_in_ranges_from_the_fermi_level": {"−1.5 to 0 eV": 0.44, "−0.3 to 0 eV": 0.81, "0 to 0.3 eV": 0.8, "0 to 1.5 eV": 0.97}, "shares_at_the_fermi_level_percent": {"La 5d": 49, "Y 4d": 24, "La 4f": 9, "Sn 5p": 9, "O 2p": 1, "Sn 5s": 1, "the rest": 6}, "states_at_the_fermi_level_per_eV_per_atom_of_its_element": {"La 5d": 0.91, "La 4f": 0.18, "Y 4d": 0.9, "Sn 5s": 0.029, "Sn 5p": 0.35, "O 2p": 0.052}}, "ground_state": {"method": "r²SCAN", "program": "our DFT code", "energy_above_hull_meV_per_atom": 107, "magnetic_order": "none"}, "notes_on_the_results": {"notes": ["Within 1.5 eV of the Fermi level the density of states, per eV and atom and averaged over about 0.1 eV, is highest (1.24) at the upper end of that range. Within 1.5 eV of the Fermi level it is lowest (0.12) at −1.25 eV."]}, "run_times": {"this_property": ["Our DFT code, r²SCAN single point with density of states (5 atoms, 392 k-points, 2,366-point k-mesh for the density of states): 19 s on 4 vCPUs (AMD EPYC)."]}}